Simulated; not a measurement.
{"formula": "Tb5NiPb3", "space_group": "P6_3/mcm", "property": "Raman spectrum", "method": {"name": "harmonic modes at Γ, from force constants by perturbation theory in r²SCAN", "program": "Our DFT code, with our own scripts for the modes and their symmetries", "known_error": "In our tests on 8 metals, half of 23 measured Raman lines were met within 2.1%, but three were 13 to 15% off; none of those crystals had an imaginary mode at Γ."}, "notes": ["The lines' areas aren't calculated.", "The k-points can move a metal's low modes far: in our tests a denser mesh raised one by half in one metal, and made a large imaginary one real in another.", "The vibrations are calculated without spin–orbit coupling, which can shift them with such heavy atoms.", "Our tests of these vibrations against measurement had no crystal with a partly filled 4f shell in the core.", "The remaining notes are on the crystal's structure and ground state.", "Tb is calculated as trivalent, with its 4f electrons held in the core, so their moment and levels are left out. Its PAW file is pslibrary's, regenerated with an added f projector that was set by agreement with VASP.", "The ground state's values with spin–orbit coupling are our DFT code's without it, plus the changes that VASP finds in r²SCAN, since our DFT code can't add it with our PAW files that hold 4f electrons in the core."], "caution": "Some of these results are doubtful; see the notes after them.", "structure": {"cell": {"a": 9.138, "c": 6.748}, "sites": [["Tb", "4d", "1/3", "2/3", 0], ["Tb", "6g", 0.2372, 0, 0.25], ["Ni", "2b", 0, 0, 0], ["Pb", "6g", 0.6, 0, 0.25]], "relaxed_in": "r²SCAN", "starting_structure": "a calculated one from the Materials Project"}, "values": {"lines_allowed_by_symmetry": 10, "strongest_line_cm-1": null, "strongest_line_percent_of_area": null, "strongest_line_efficiency_1e-9_per_cm_per_sr": null, "total_efficiency_1e-9_per_cm_per_sr": null, "lines": [{"frequency_cm-1": 25, "symmetry": "E1g", "kinetic_energy_and_motion": "Tb 51%, Pb 49%"}, {"frequency_cm-1": 55, "symmetry": "E2g", "kinetic_energy_and_motion": "Pb 52%, Tb 48%"}, {"frequency_cm-1": 59, "symmetry": "E1g", "kinetic_energy_and_motion": "Tb 95%"}, {"frequency_cm-1": 70, "symmetry": "E2g", "kinetic_energy_and_motion": "Tb 74%, Pb 26%"}, {"frequency_cm-1": 76, "symmetry": "A1g", "kinetic_energy_and_motion": "Pb 85%"}, {"frequency_cm-1": 93, "symmetry": "E2g", "kinetic_energy_and_motion": "Pb 65%, Tb 35%"}, {"frequency_cm-1": 97, "symmetry": "E1g", "kinetic_energy_and_motion": "Tb 55%, Pb 45%"}, {"frequency_cm-1": 108, "symmetry": "E2g", "kinetic_energy_and_motion": "Tb 70%, Pb 30%"}, {"frequency_cm-1": 118, "symmetry": "E2g", "kinetic_energy_and_motion": "Tb 72%, Pb 28%"}, {"frequency_cm-1": 124, "symmetry": "A1g", "kinetic_energy_and_motion": "Tb 85%"}], "optical_modes_by_where_symmetry_allows_them": {"Raman": "2A1g + 3E1g + 5E2g", "infrared": "3A2u + 5E1u", "neither Raman nor infrared": "3A2g + B1g + 4B1u + 2B2g + 2B2u + 4E2u"}}, "ground_state": {"method": "r²SCAN", "program": "our DFT code", "energy_above_hull_meV_per_atom": 18, "magnetic_order_without_4f_moments": "none"}, "notes_on_the_results": {"notes": ["In r²SCAN the crystal has no gap, so any laser would be in resonance.", "An imaginary frequency means that in r²SCAN the crystal would distort along that vibration. Moving the atoms along the vibration at 22i cm⁻¹ would lower the space group to P-62m.", "An imaginary mode, B1u at 22i cm⁻¹, isn't Raman-active, and so isn't among the lines.", "Its harmonic spectrum, by frozen waves, has a mode of 28i cm⁻¹ at M, so the crystal may distort at 0 K, and all of this is for the undistorted structure."]}, "run_times": {"this_property": ["Our DFT code, r²SCAN DFPT Γ-point phonons with their ground state (18 atoms, 288 k-points): 74 min on 16 vCPUs (Intel Xeon)."]}}